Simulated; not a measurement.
{"formula": "HfFe6P4", "space_group": "P-6m2", "property": "altermagnetism and spin splitting", "method": {"name": "r²SCAN", "program": "dft", "known_error": "Its classing of a given order agreed with a second analysis for all 137 antiferromagnets in our tests, so it is as sure as the calculated order and structure."}, "notes": ["The values leave out spin–orbit coupling.", "The remaining notes are on the crystal's structure and ground state.", "r²SCAN puts the magnetic metals Cr, Fe and Co too low in energy beside many of their compounds, so one that has been made can seem unstable, most of all where that element is among its competing phases.", "r²SCAN can give a metal moments that are too large, or that the real one lacks, and can choose the wrong order."], "caution": "The crystal's structure or ground state is in some doubt; see the notes after the results.", "values": {"is_altermagnet": false, "largest_spin_moment_within_a_sphere_μB": 2.08}, "structure": {"cell": {"a": 6.523, "c": 3.523}, "sites": [["Hf", "1a", 0, 0, 0], ["Fe", "3j", 0.5403, 0.4597, 0], ["Fe", "3k", 0.2016, 0.7984, 0.5], ["P", "1c", "1/3", "2/3", 0], ["P", "3k", 0.8177, 0.1823, 0.5]], "relaxed_in": "r²SCAN", "starting_structure": "a calculated one, made by putting other elements into a structure from the Materials Project or the Crystallography Open Database and relaxing it with the learned potential PET-OMat"}, "ground_state": {"method": "r²SCAN", "program": "dft", "energy_above_hull_meV_per_atom": 40, "magnetic_order": "antiferromagnetic"}, "notes_on_the_results": {"notes": ["In the calculated order, spins are parallel out to 2.58 Å, and opposed in half of the Fe1–Fe2 pairs at 2.70 Å and in all of the Fe1–Fe1 pairs at 3.52 Å. An element's sites are numbered as they come in the structure. The real crystal's pattern can be another.", "It isn't an altermagnet, since a translation takes one spin's atoms to the other's, which makes the two spins' bands the same at every k-point. None of the orders that were searched is one.", "The remaining notes are on the crystal's structure and ground state.", "In its magnetic order, a distortion shifts atoms by up to 0.03 Å, which is averaged out in the structure that is given."]}}